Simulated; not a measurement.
{"formula": "AgMgInSe3", "space_group": "Cm", "property": "surface energy and band edges", "of": {"face": "(2 0 -1)", "terminations": ["Se, with In at 0.34 Å beneath it as cut", "Ag, with Se at 0.49 Å beneath it as cut"]}, "method": {"name": "r²SCAN+rVV10 on a slab", "program": "dft"}, "notes": ["The cut breaks 6.7 Ag–Se (2.63 Å) and 3.4 In–Se (2.59 Å) bonds per nm², for the two new faces together.", "The slab's two sides differ, so its energy and stress are their means, and any pair of numbers is in the order of the terminations.", "The slab is bare and stoichiometric. A learned potential (PET-OMat) chose its cut.", "The remaining notes are on the crystal's structure and ground state.", "r²SCAN+rVV10 puts Cu's and Ag's filled d levels too high, so such a compound's gap is typically 0.6 to 1.1 eV too narrow, and can close."], "caution": "Some of these results are doubtful; see the notes after them.", "structure": {"cell": {"a": 14.105, "b": 4.231, "c": 6.042, "beta": 115.62}, "sites": [["Ag", "2a", 0, 0, 0], ["Mg", "2a", 0.3367, 0, 0.3397], ["In", "2a", 0.6652, 0, 0.652], ["Se", "2a", 0.1716, 0, 0.9194], ["Se", "2a", 0.4973, 0, 0.2547], ["Se", "2a", 0.8312, 0, 0.5721]], "relaxed_in": "r²SCAN+rVV10", "starting_structure": "a calculated one, made by putting other elements into a structure from the Materials Project or the Crystallography Open Database and relaxing it with the learned potential PET-OMat", "slab": {"atoms": 24, "thickness_A": 21.9, "surface_cell": {"a": 4.23, "b": 7.34, "gamma": 73.2}}}, "values": {"mean_surface_energy_J_per_m2": null, "ionisation_energy_eV": null, "electron_affinity_eV": null}, "ground_state": {"method": "r²SCAN+rVV10", "program": "dft", "energy_above_hull_meV_per_atom": 26, "magnetic_order": "none"}, "notes_on_the_results": {"notes": ["As cut, the slab has an electric field inside, from a polar cut or from charge that passes between its sides, and it wasn't relaxed. Another termination of this face needn't have one. Such a field tilts a slab's levels, and makes its energy depend on its thickness. So its figures are unreliable, and none is given as a value."], "on_the_method": {"known_error": "None applies, since it gives no value."}}, "run_times": {"this_property": ["The learned potential PET-OMat, first guess at the structure, which DFT may not use (6 atoms): 8 s on 4 vCPUs (Intel Xeon).", "The learned potential PET-OMat, screening and relaxations of candidate slabs, 5 runs (at most 128 atoms): from 30 s (1 face) to 3.2 min (15 faces) on 16 vCPUs, summing to 6.1 min.", "r²SCAN+rVV10 relaxation in a fixed cell, 2 runs (8 k-points, cell with vacuum, 6 steps): 45 s (30 atoms) and 99 s (48 atoms) on 16 vCPUs (AMD EPYC).", "r²SCAN+rVV10 single point, 28 runs: from 13 s (6 atoms, 240 k-points) to 6.6 min (72 atoms, 45 k-points, cell with vacuum) on 16 vCPUs (AMD EPYC), summing to 42 min.", "r²SCAN+rVV10 single point, 4 runs (6 atoms): from 21 s to 25 s (both of those: 196 k-points) on 4 vCPUs (AMD EPYC), summing to 93 s.", "r²SCAN+rVV10 single point with band energies (48 atoms, 15 k-points, bands at 17 k-points, cell with vacuum): 3.0 min on 16 vCPUs (AMD EPYC).", "r²SCAN+rVV10 single point with band energies (6 atoms, 135 k-points, bands at 1 k-point): 16 s on 4 vCPUs (AMD EPYC).", "HSE06 single point with band energies (6 atoms, 135 k-points, bands at 1 k-point): 39 s on 16 vCPUs (AMD EPYC).", "HSE06 single point (30 atoms, 6 k-points, cell with vacuum): 14 min on 16 vCPUs (AMD EPYC).", "Together these used 18 vCPU-hours.", "These runs were for 8 cuts of its faces together."]}}